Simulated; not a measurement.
{"formula": "Ti2Pt2In", "space_group": "P4/mbm", "property": "relaxed structure and formation energy", "method": {"name": "r²SCAN", "program": "dft", "known_error": "On alloys and other crystals with few anions or none in our tests, it missed measured formation enthalpies by 0.05 eV per atom and volumes by 1.5% on average. Its competing phases and elements may have used any of our builds. Put on one zero, their energies agreed within 0.13 meV per atom in nine of ten, but about one magnetic run in fifty ended in another state."}, "notes": ["A learned potential took the relaxation's first steps, and DFT finished it. No distortion of lower symmetry was looked for, except any that an order of spins or orbitals brings, so the crystal may be unstable against one.", "The values with spin–orbit coupling rest on a further run, with no atom moved. All the others leave it out.", "The hull is built from a list of measured and predicted phases of these elements, in the same method. Most of those were relaxed by a learned potential and then loosely by DFT, which in a few left the potential's cell as it was.", "In our tests the cohesive energies of 22 transition metals missed by 0.4 eV per atom on average, and a compound carries its elements' errors in proportion.", "The states at the Fermi level are averaged over about 0.1 eV.", "The formation energy is relative to ω-Ti (lower in r²SCAN than its usual form), fcc Pt and tetragonal In."], "structure": {"cell": {"a": 7.386, "c": 3.135}, "sites": [["Ti", "4g", 0.1659, 0.6659, 0], ["Pt", "4h", 0.3688, 0.8688, 0.5], ["In", "2b", 0, 0, 0.5]], "relaxed_in": "r²SCAN", "before_relaxation": {"source": "a calculated one from the Alexandria database", "space_group": "P4/mbm", "cell": {"a": 7.474, "c": 3.108}, "sites": [["Ti", "4g", 0.1657, 0.6657, 0], ["Pt", "4h", 0.3691, 0.8691, 0.5], ["In", "2b", 0, 0, 0.5]]}}, "values": {"formation_energy_eV_per_atom": -0.856, "energy_above_hull_meV_per_atom": 14, "cohesive_energy_eV_per_atom": 5.48, "band_gap_eV": 0.0, "states_at_fermi_level_per_eV_per_atom": 0.64, "unenhanced_sommerfeld_coefficient_mJ_per_K2_per_mol_of_atoms": 1.52, "density_g_per_cm3": 11.67, "volume_Å3_per_atom": 17.1, "magnetic_order": "none", "formation_energy_with_spin_orbit_eV_per_atom": -0.849, "band_gap_with_spin_orbit_eV": 0.0, "states_at_fermi_level_with_spin_orbit_per_eV_per_atom": 0.66, "dimensions_of_bonding": 3, "is_polar": false, "nearest_neighbours_Å": {"Ti–Pt": 2.64, "Pt–In": 2.89}, "neighbours": {"Ti": "6 Pt (2 at 2.64 and 4 at 2.71 Å), 2 Ti at 3.13 Å and 4 In at 3.17 Å", "Pt": "6 Ti (2 at 2.64 and 4 at 2.71 Å), 3 Pt (1 at 2.74 and 2 at 3.13 Å) and 2 In at 2.89 Å", "In": "4 Pt at 2.89 Å, 2 In at 3.13 Å and 8 Ti at 3.17 Å"}, "lowest_mixture_of_other_formulas": [{"formula": "TiPt", "space_group": "P2_1/m", "share_of_atoms": 0.56, "formation_energy_eV_per_atom": -1.005, "structure_is_by_analogy": true}, {"formula": "Ti3Pt2In3", "space_group": "P-62m", "share_of_atoms": 0.32, "formation_energy_eV_per_atom": -0.642, "structure_is_from": "Alexandria"}, {"formula": "PtIn2", "space_group": "Fm-3m", "share_of_atoms": 0.12, "formation_energy_eV_per_atom": -0.608, "structure_is_from": "the Materials Project"}], "energy_above_that_mixture_meV_per_atom": -14}, "notes_on_the_results": {"notes": ["The crystal lies 14 meV per atom above another structure of this formula, one built by analogy with a form of Ti₂Ni₂In, in space group P4_2/mnm. That structure has a formation energy of −0.870 eV per atom and 17.1 Å³ per atom, and is listed with 20 atoms in its primitive cell. On its own mesh of k-points, that structure's gap is zero in r²SCAN.", "Weak moments appear on a coarse mesh of k-points, but not on the finest."]}, "run_times": {"relaxation_and_ground_state": ["The learned potential PET-MAD, first guess at the structure, which DFT may not use (10 atoms): 15 s on 4 vCPUs (AMD EPYC).", "r²SCAN single point, 10 runs: from 10 s (10 atoms, 192 k-points, light settings) to 53 s (20 atoms, 96 k-points, spin-polarised, light settings) on 4 vCPUs, summing to 4.6 min.", "r²SCAN single point (20 atoms, 96 k-points, spin-polarised, light settings): 21 s on 16 vCPUs (AMD EPYC).", "r²SCAN relaxation, 4 runs (10 atoms): from 14 s (500 k-points, 5 steps) to 33 s (500 k-points, spin-polarised, 7 steps) on 16 vCPUs, summing to 89 s.", "r²SCAN relaxation (10 atoms, 216 k-points, 7 steps): 30 s on 4 vCPUs (Intel Xeon).", "r²SCAN single point with band energies (10 atoms, 252 k-points, bands at 148 k-points): 9 s on 16 vCPUs (AMD EPYC).", "r²SCAN single point with density of states (10 atoms, 108 k-points, 864-point k-mesh for the density of states): 28 s on 4 vCPUs (Intel Xeon).", "r²SCAN+SOC single point with density of states (10 atoms, 108 k-points, 864-point k-mesh for the density of states): 15 s on 16 vCPUs (Intel Xeon).", "Together these used 59 vCPU-minutes."]}}